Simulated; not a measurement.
{"formula": "W2MoTe4Se2", "space_group": "P3m1", "property": "refractive index and optical absorption", "method": {"name": "r²SCAN+rVV10 by independent particles, moved to HSE06's gap, without excitons, local fields, phonons or spin–orbit coupling", "program": "dft", "known_error": "In our test on PbTe, whose gap spin–orbit coupling nearly closes, this method falsely made it a solar cell of 28% efficiency."}, "notes": ["Local fields would lower the index and the absorption most for light polarised perpendicular to its layers. In our tests on four layered semiconductors, that index less the one within the layers was 0.2 to 0.6 too high, so a large birefringence may be half the real one, and a small one many times too small or of the wrong sign. If p, d or f levels of W and Te form a band edge, spin–orbit coupling mixes them, which can brighten a weak or forbidden transition, though not one that parity forbids, and can shrink the spread between polarisations.", "The remaining notes are on the crystal's structure and ground state.", "With spin–orbit coupling a gap in r²SCAN+rVV10 is usually too narrow, so it needn't be nearer the real one than the gap without."], "caution": "Some of these results are doubtful; see the notes after them.", "values": {"refractive_index_at_long_wavelengths": 3.75, "electronic_permittivity": 14.0, "refractive_index_at_589_nm": 4.49, "refractive_index_at_589_nm_by_polarisation": {"across c": 4.86, "along c": 3.72}, "birefringence_at_long_wavelengths": 0.817, "birefringence_at_589_nm": 1.139, "abbe_number": null, "onset_of_direct_absorption_at_1_per_μm_eV": 1.36, "onset_above_band_gap_eV": 0.94, "onset_of_direct_absorption_at_10_per_μm_eV": 1.67, "direct_absorption_at_589_nm_per_μm": 23, "efficiency_of_an_ideal_solar_cell_0.5_μm_thick_by_direct_absorption_percent": 4.9}, "structure": {"cell": {"a": 3.457, "c": 21.425}, "sites": [["W", "1a", 0, 0, 0], ["W", "1b", "1/3", "2/3", 0.3355], ["Mo", "1a", 0, 0, 0.6521], ["Te", "1a", 0, 0, 0.2499], ["Te", "1a", 0, 0, 0.421], ["Te", "1b", "1/3", "2/3", 0.0855], ["Te", "1b", "1/3", "2/3", 0.9145], ["Se", "1b", "1/3", "2/3", 0.5769], ["Se", "1b", "1/3", "2/3", 0.7272]], "relaxed_in": "r²SCAN+rVV10", "starting_structure": "a calculated one from the Alexandria database"}, "ground_state": {"method": "r²SCAN+rVV10", "program": "dft", "energy_above_hull_meV_per_atom": 75, "magnetic_order": "none"}, "notes_on_the_results": {"notes": ["Spin–orbit coupling takes much of HSE06's gap, so this spectrum, which lacks it, may be far from the real one.", "Every transition is moved up by 0.20 eV, which makes the least direct gap 0.41 eV, as in HSE06. That is also its band gap.", "The transition across r²SCAN+rVV10's least direct gap, at H, is forbidden or nearly so: its Kane energy 2|p|²/m is under 0.01 eV. The first transition at that point whose mean Kane energy is 1 eV or more lies 0.96 eV higher.", "Direct absorption that is under 1 per μm, but can still matter in a thick piece, begins at the least direct gap of 0.41 eV.", "Some polarisation reaches 1 per μm at 1.35 eV, and at 1.78 eV all of them do, a spread of 0.43 eV. By axis, it is first reached at 1.35 eV across c and 1.78 eV along c.", "Up to 7 eV, the mean ε₂, smoothed by 0.1 eV, has peaks of 17 at 2.7 eV, 17 at 4.7 eV and 13 at 5.5 eV.", "Light of 589 nm lies above the direct gap, so the index there is the real part of a complex one, which we haven't tested and which can change fast with the wavelength. The mean index doesn't rise from 656 nm to 486, where it is 4.57 and 4.31, so it has no Abbe number.", "Sunlight (AM1.5G) offers 66.9 mA/cm² above the band gap of 0.41 eV, of which a film 500 nm thick on a mirror, with no reflection at its front, absorbs 35.6. With only the radiative loss of a perfect absorber with that gap, a film's efficiency would be 4.9%.", "Spin–orbit coupling, which is left out, narrows the least direct gap by 0.29 eV, and may move the onsets by as much. A solar cell's efficiency could be far from this one.", "Spin–orbit coupling may invert these bands, which would make this spectrum's edge false.", "The onsets share the error of HSE06's gap. In our tests on 27 semiconductors to which it gave under 1 eV, HSE06 missed the measured gap by 0.2 eV on average.", "The remaining notes are on the crystal's structure and ground state.", "Another structure of this formula, one from the Materials Project in space group P3m1 too but with its atoms arranged differently, lies 23 meV per atom below the crystal.", "In r²SCAN+rVV10, a gap as narrow as this crystal's is often half the real one, or less.", "Spin–orbit coupling takes the ground state's density of states at the Fermi level from 0.00 to 0.02 per eV per atom."]}, "run_times": {"this_property": ["HSE06 single point with band energies, 2 runs (9 atoms, 144 k-points, bands at 3 k-points): 91 to 97 s each on 16 vCPUs.", "HSE06 single point (9 atoms, 144 k-points): 82 s on 16 vCPUs (Intel Xeon).", "r²SCAN+rVV10 single point with independent-particle optics (9 atoms, 200 k-points, 125 bands, k·p interpolation between the k-points): 50 s on 4 vCPUs (AMD EPYC).", "r²SCAN+rVV10 single point with independent-particle optics (9 atoms, 200 k-points, 1 k-point for the optics, 27 empty bands): 30 s on 4 vCPUs (AMD EPYC).", "Together these used 77 vCPU-minutes."]}}